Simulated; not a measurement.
{"film": "amorphous InGaZnO₄ (cooled at 270 K/ps)", "defect": "an oxygen vacancy", "method": "Plane-wave PAW DFT in VASP 6.6.1, with the potentials In_d, Ga_d_GW, Zn, O and H, at 450 eV, in a periodic amorphous cell of about 72 metal atoms, made self-consistent at the one k-point (¼, ¼, ¼). Each run begins with a rough one in PBEsol, which in a charged cell gives a BRMIX warning, as it starts from neutral atoms. Every run is a single point at a structure that r²SCAN relaxed in our DFT code, in a cell that a learned potential had quenched. A defect's structure is a minimum from a search about one site. It needn't be the lowest there, nor its charge the stable one. The cell has one defect for about 100 O, and a uniform background cancels any charge. Its O are matched to the perfect film's by the least movement, which also names any vacant site, and a distance from the defect is from the nearest of that site and its H. r²SCAN and LAK are meta-GGAs, and HSE06 is a screened hybrid. A shift is a core electron's binding energy, as XPS sees it, less its element's mean in the perfect cell. An initial-state shift has no hole, and is that of the depth of r²SCAN's 1s level, for the metals too. A shift with the hole comes from the cost in total energy of taking an electron from one atom's O 1s, In 3d, Ga 2p or Zn 2p shell and out of the cell, while the valence electrons relax, without spin, and the atoms and the other core electrons are held. That cost less the 1s level's depth is set against its mean over eight O, or two atoms of that metal, drawn at random from the perfect cell, and the difference is added to the initial-state shift. A defect's cell is aligned with the perfect one on the levels of the half of the atoms that lie furthest from the defect. The atoms described are any hydroxyl's O, the nearest metal to any H on metal and, where electrons are trapped, the nearby metal or pair of metals whose spheres gain most s electrons in r²SCAN. Beside an H, those must also match the metals that hold the electrons in our DFT code. If that leaves no O or no metal, the most changed one is added, which is that within 4 Å whose 1s level the defect moves most, up or down. In, Ga and Zn count as bonded to O within 2.65, 2.35 and 2.5 Å, and to H within 2.45, 2.2 and 2.25, and H to O within 1.3.", "film's_making": "The film is modelled by 8 cubic, periodic and stoichiometric cells of 168 atoms, with no surface and no hydrogen of their own. A learned potential cooled each from a melt, at 270 K/ps from 1,900 to 700 K, at no pressure. r²SCAN relaxed the cells to zero pressure, though a cube keeps a shear stress of about 1 GPa, and aged them: it put a vacancy (neutral, and +2) or a proton at each O, or a hydride beside each metal atom, relaxed, undid that and relaxed again, and kept any form that was over 0.04 eV lower with no O–O or metal–metal bond. A wider search can still find lower ones. A sputtered or ALD film isn't made so, and its structure may differ.", "known_errors": "An initial-state shift can have the wrong sign beside a defect: in our first 450 or so defects, r²SCAN's hole added 0.4 to 1.0 eV at a hydroxyl, and took 0.3 to 1.0 eV from a metal with trapped electrons, 0.2 ± 0.1 from a hydride's metal and 0.1 ± 0.2 from an O beside a vacancy. Beside a charged defect that was alone, with no free carriers, the shifts would be roughly 0.2 eV higher for each positive charge and lower for each negative one, which can be 100% of them, and that isn't added. The few drawn atoms leave the zero of the shifts with a hole unsure by about 0.04 eV, or 8% of a shift of 0.5 eV. In five defects' cells, a cutoff of 600 eV or four k-points moved r²SCAN's shifts by at most 0.01 eV, or 2% of their mean size. Between gases, such shifts were within about 5% of those of PySCF with all electrons, though each metal had only two or three gases. No larger cell was tried, and no second code has repeated a film.", "lab_check": "Against hydroxyls' measured O 1s shifts in eight crystalline hydroxides and oxyhydroxides, r²SCAN's were 14% (0.16 eV) off on average, mostly too small, which passes our bar of 25%. LAK's and HSE06's were 12% off. In amorphous InGaZnO₄, ZnGa₂O₄ and ZnAl₂O₄, seven separations of O 1s from a metal's line, less the same in that metal's own oxide, were 92% (0.23 eV) off in r²SCAN, which misses that bar, though the sources themselves scatter by 0.1 to 0.3 eV. The shifts of metal–metal bonds in GaSe and InSe had the right sign and were 33% too small, but are too few for a test. No shift at a vacancy or a hydride was checked.", "series": "XPS shifts: oxygen vacancies in amorphous InGaZnO₄ (cooled at 270 K/ps)", "cell": {"name": "cell 3, site 101", "atoms_with_no_defect": "In24 Ga24 Zn24 O96", "side_Å": 13.01, "film's_density_g/cm³": 5.75}, "charge": "0", "metals_about_the_vacant_site_in_the_perfect_film": "In2Ga", "atoms_within_4_Å_of_the_defect_or_described_below,_by_their_numbers_in_this_cell,_xyz_in_Å": "the vacant site: 0.00 0.00 0.00; In 9: 0.42 -0.80 0.39; In 19: 1.06 1.75 -0.73; O 160: -0.97 0.61 1.99; O 98: -1.19 -2.15 1.23; O 112: 1.69 -1.98 -1.03; O 113: 1.58 -0.95 2.21; O 124: -2.80 -0.72 -0.04; Ga 46: -2.28 -0.57 1.72; O 106: 0.67 2.86 1.06; O 80: 2.99 0.91 -1.13; Ga 35: -0.48 2.32 2.39; O 116: 0.22 2.94 -2.22; Zn 48: 3.31 -1.00 -1.44; Zn 56: -2.73 -2.72 0.05; Ga 33: 1.81 0.57 3.42", "about_this_form": ["This form is a minimum in r²SCAN, but not in HSE06. Relaxing it in HSE06 in our DFT code led to another structure, with a move of 1.3 Å and a formation energy about 0.2 eV lower. All values here, HSE06's included, are at r²SCAN's structure.", "In r²SCAN this form's highest filled level lies 0.3 to 0.7 eV under the conduction edge. "], "atoms": [{"line": "O 1s of atom 160", "is": "the most changed O within 4 Å", "neighbours_(and_how_many_O_each_metal_has)": "Ga at 1.79 Å (4 O), Ga at 1.82 Å (4 O), In at 2.55 Å (4 O)", "from_the_defect_Å": 2.3, "in_the_perfect_film": "Ga at 1.84 Å (4 O), Ga at 1.91 Å (4 O), Ga at 1.96 Å (4 O)", "moved_from_there_Å": 0.81, "initial-state_shift_in_r²SCAN_eV": -0.24, "of_which_the_change_from_the_perfect_film_eV": -1.15, "shift_with_the_hole_eV": {"r²SCAN": -0.09, "LAK": -0.07, "HSE06": -0.12}}, {"line": "In 3d of atom 9", "is": "a metal with a share of the trapped electrons", "neighbours": "O at 2.17, 2.24, 2.25 and 2.55 Å; nearest metal In at 2.86 Å", "from_the_defect_Å": 0.99, "in_the_perfect_film": "O at 2.04, 2.08, 2.18, 2.19 and 2.24 Å; nearest metal Ga at 2.88 Å", "moved_from_there_Å": 1.21, "s_electrons_gained_in_r²SCAN": 0.16, "initial-state_shift_in_r²SCAN_eV": 0.42, "of_which_the_change_from_the_perfect_film_eV": 0.09, "shift_with_the_hole_eV": {"r²SCAN": -0.14, "LAK": -0.13, "HSE06": -0.21}}, {"line": "In 3d of atom 19", "is": "a metal with a share of the trapped electrons", "neighbours": "O at 2.09, 2.14, 2.15 and 2.44 Å; nearest metal In at 2.86 Å", "from_the_defect_Å": 2.17, "in_the_perfect_film": "O at 2.03, 2.09, 2.13, 2.13 and 2.42 Å; nearest metal Ga at 3.03 Å", "moved_from_there_Å": 0.09, "s_electrons_gained_in_r²SCAN": 0.1, "initial-state_shift_in_r²SCAN_eV": -0.01, "of_which_the_change_from_the_perfect_film_eV": 0.25, "shift_with_the_hole_eV": {"r²SCAN": -0.53, "LAK": -0.58, "HSE06": -0.6}}], "other_atoms_within_4_Å": {"columns": "the atom (and its neighbours), its distance from the defect in Å, its initial-state shift in r²SCAN, and the change in that from the perfect film, in eV", "rows": ["O 98 (In2GaZn) 2.74 0.49 0.05", "O 112 (InGaZn) 2.80 -0.07 -0.26", "O 113 (In2Ga2, was InGa2) 2.88 0.23 0.14", "O 124 (Ga2Zn) 2.90 -0.17 -0.29", "Ga 46 (4 O) 2.92 0.13 -0.18", "O 106 (InGa2) 3.13 -0.20 -0.33", "O 80 (InZn3, was InZn2) 3.32 -0.33 0.46", "Ga 35 (4 O) 3.36 0.03 -0.63", "O 116 (In2Zn) 3.69 -0.44 -0.06", "Zn 48 (4 O) 3.74 -0.06 0.22", "Zn 56 (4 O) 3.86 0.39 0.12", "Ga 33 (4 O) 3.91 0.35 0.10"]}, "initial-state_shifts_in_r²SCAN_of_the_cell's_95_O": {"mean_change_from_the_perfect_film_of_the_8_within_4_Å_eV": -0.18, "greatest_eV": {"here": 0.87, "at_the_same_sites_in_the_perfect_film": 1.0}, "number_over_+0.8_eV": {"here": 2, "at_the_same_sites_in_the_perfect_film": 6}}, "mean_seconds_for_one_hole_on_16_vCPUs,_with_the_last_two_starting_from_r²SCAN's_orbitals": {"the start in PBEsol": 227, "r²SCAN": 359, "LAK": 412, "HSE06": 2510}, "run_times": ["r²SCAN ground state, with core levels and field gradients, in VASP, 2 runs (167 to 168 atoms): 626 to 805 s each on 16 vCPUs (AMD EPYC).", "single points with a core hole in r²SCAN, then LAK, then HSE06, in VASP, 3 runs (167 atoms): 2,818 to 4,052 s each on 16 vCPUs (AMD EPYC, Intel Xeon).", "LAK ground state, with core levels and field gradients, in VASP (167 atoms): 920 s on 16 vCPUs (Intel Xeon).", "HSE06 ground state, with core levels and field gradients, in VASP (167 atoms): 4,524 s on 16 vCPUs (AMD EPYC)."]}